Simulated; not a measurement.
{"what": "One Ar atom of 50 eV hits amorphous SiO₂ with 4.1 Si–CH₃ per nm², along the normal, as an ion from a plasma would", "aimed_at": "point 2 of an evenly scattered sequence", "series": "Other records change one of the energy, the projectile, the angle, the aim and the surface.", "method": "Born–Oppenheimer dynamics on r²SCAN forces from plane-wave PAW DFT in VASP, at a cutoff of 400 eV. Our script moved the atoms by velocity Verlet, with a varying time step. The slab was relaxed in r²SCAN and starts at rest, with no thermal or zero-point motion. The Ar arrives as a neutral atom with 50 eV far from the surface, and stands for an ion that has been neutralised on its way in. The atoms at the slab's back are on weak springs, with friction and a mass of at least 16 daltons, so that they take up the shock as a deep solid would. Atoms over 6.8 Å to the side of the first contact have a weaker friction, which takes up what would have spread sideways, unless the projectile has touched them or they're off their sites. Spin-polarised states are tried as atoms come loose. If a trial's state is lower, and the atom or group that gains the moment is loose, that gets the difference back as motion, having been pulled back by too high a state. Otherwise the difference is lost. Whatever comes clear of the slab is taken out of the cell, and its energy is corrected for the rest of its way by calculating it and the slab apart. The run ends 60 fs after the last atom had 1 eV or was on its way out, or at a limit of time or steps. It goes on for up to 510 fs after the hardest collision while a halogen, or a projectile heavier than He, is driven in and most of the energy is potential, since it may then rebound. If a bond has changed, an atom other than H is over 2 Å from its place, or the slab has gained or lost an atom, it's then relaxed with its back held, which is a sudden quench.", "surface": "The slab was cut from a glass that the learned potential PET-MAD-S 1.6 quenched from the melt, and that r²SCAN+rVV10 relaxed to zero stress. Its lower part is held, and the cut bonds there are capped with H or OH. That potential chose which silanols to condense, and annealed the top, and r²SCAN+rVV10 then chose among several forms. CH₃ took the place of every silanol's OH, and one Si bears two. This is one patch of 1.5 nm² of one glass, whose sites differ from each other and from other patches'. It has strained small rings, and hollows about 5 Å deep. Its CH₃ are crowded, so taking one off can also release strain. For this impact it was repeated sideways, to 2 times the area. The cell is Si₅₈C₁₂O₁₀₈H₄₈, over 290 Å², and 11.3 Å thick. Here only 38 atoms count as its back, and the rest are free.", "no_result": "The electrons didn't converge after 216 fs of a trajectory.", "run_times": ["r²SCAN relaxation in VASP, 2 runs (226 atoms): 3,784 to 5,189 s each on 32 vCPUs (AMD EPYC).", "single points of a free atom or molecule in VASP, in several spin states (r²SCAN) (1 atoms): 32 s on 16 vCPUs (AMD EPYC).", "a leg of a r²SCAN trajectory in VASP, 11 runs (227 atoms): 7,395 to 24,385 s each on 32 vCPUs (AMD EPYC, Intel Xeon).", "a leg of a trajectory in VASP, with no result: 9,304 s on 32 vCPUs (Intel Xeon)."]}